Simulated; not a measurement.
{"formula": "V2CAs", "space_group": "P6_3/mmc", "property": "sound speeds, the Debye temperature, and rough estimates of the thermal conductivity", "method": {"name": "Christoffel's equation for sound, starting from the crystal as relaxed in PBEsol", "program": "dft", "run_in": "PBEsol", "by_quantity": ["Debye temperature, longitudinal speed of sound, transverse speed of sound: PBEsol, from the elastic constants"], "in_general": "The elastic constants, from strained cells in the ground state's own method, give the speeds and the Debye temperature. Cahill's model gives the conductivity of a glass, and Slack's formula a rough one for the crystal, with no scattering calculated and the anharmonicity guessed from Poisson's ratio. In our test on 51 measured crystals, with r²SCAN's elastic constants, Slack's was typically off by a factor of 2.6, either way. The ground state's own program gives the stresses. Our own scripts fit the elastic constants to them, and apply the published formulas."}, "values": {"longitudinal_sound_speed_of_a_polycrystal_in_km/s": 7.58, "shear_sound_speed_of_a_polycrystal_in_km/s": 4.33, "Debye_mean_of_the_sound_speeds_in_km/s": 4.77, "highest_sound_speed_in_any_direction_in_km/s": 8.04, "lowest_sound_speed_in_any_direction_in_km/s": 3.59, "acoustic_impedance_of_a_polycrystal_in_MRayl": 51.6, "Debye_temperature_from_the_elastic_constants_in_K": 629, "least_lattice_thermal_conductivity_at_300_K_by_Cahill's_model_in_W/(m_K)": 1.37, "lattice_thermal_conductivity_at_300_K_by_Slack's_formula_in_W/(m_K)": null}, "structure": {"cell": {"a": 3.07, "c": 11.292}, "sites": [["V", "4f", "1/3", "2/3", 0.5913], ["C", "2a", 0, 0, 0], ["As", "2c", "1/3", "2/3", 0.25]], "relaxed_in": "PBEsol", "starting_structure": "a calculated one from the Materials Project"}, "notes_on_the_results": {"notes": ["Sound, from the elastic constants by the DFT code's PBEsol: in a polycrystal 7.58 km/s lengthwise and 4.33 in shear, from a bulk modulus of 221 GPa, a shear modulus of 127 GPa and a density of 6.80 g/cm³. Its acoustic impedance is 51.6 MRayl.", "The three waves' speeds in km/s are 7.23, 5.14 and 4.10 along a; 7.07, 5.14 and 5.14 along c. Over all directions they range from 3.59 to 8.04.", "Debye temperature: 629 K, from a mean speed of 4.77 km/s, which is over the single crystal's directions and weights the slowest waves most.", "Cahill's model gives 1.37 W/(m K) at 300 K for the conductivity that its lattice would have as a glass, which is roughly the least that it could have.", "In PBEsol it is a metal, whose electrons carry and scatter heat, so Slack's estimate is left out."]}, "run_times": {"this_calculation": ["PBEsol relaxation in a fixed cell for the elastic constants, 4 runs (8 atoms, 2,904 k-points): from 8 s (3 steps) to 1.7 min (5 steps) on 16 vCPUs, summing to 2.6 min."]}}